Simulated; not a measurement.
{"property": "adsorption energy", "adsorbate": "MeNH2", "adsorbate_name": "methylamine", "adsorbate_formula": "CH5N", "surface": "amorphous SiO₂ with 4.1 OH per nm²", "series": ["Adsorption of ammonia and the methylamines on amorphous SiO₂ with 4.1 OH per nm², changing the number of methyl groups", "Adsorption of ammonia and the primary amines, RNH2, on amorphous SiO₂ with 4.1 OH per nm², changing the group R", "Adsorption of MeNH2 on hydroxylated amorphous oxides, changing the oxide", "Adsorption of MeNH2 on hydroxylated SiO₂, changing its form and face", "Adsorption of MeNH2 on the metals, nitrides and oxides that meet in selective deposition, changing the surface"], "definition": "The energy of the slab with one adsorbate, less those of the relaxed clean slab and the free adsorbate, so that a negative one means binding. It has no zero-point, thermal or spin–orbit term.", "method": "Plane-wave PAW DFT, with a dipole correction and Gaussian smearing of 0.01 eV, extrapolated to none. r²SCAN+rVV10 relaxed the slabs at a cutoff of 570 eV with the Γ point. rev-vdW-DF2, RPBE-D3, HSE06-D3 and ωB97M-V are self-consistent single points on those structures, at 510 eV (570 for ωB97M-V). D3 is the dftd3 library's, with zero damping for RPBE and Becke–Johnson damping for HSE06. The free adsorbate is in a box, at Γ. The DFT code's cutoffs are the middle of a smooth edge, and its single points have its search for lower electronic states. The slab's runs have no spin, and that with the adsorbate was tested for a magnetic state.", "slab": "The slab was cut from a glass that the learned potential PET-MAD-S 1.6 quenched from the melt, and that r²SCAN+rVV10 relaxed to zero stress. Its lower part is held, and the cut bonds there are capped with H or OH. That potential chose which silanols to condense, and annealed the top, and r²SCAN+rVV10 then chose among several forms. Its cell has 60 O, 29 Si and 12 H, and one adsorbate on one side, which is 0.69 per nm².", "search": "The learned potential PET-MAD with D3 proposed poses from 80 starts and 48 further moves. DFT took a few steps in 10 trials, and went on to relax 4. The search was for the whole molecule, and didn't look for its reactions, whose products may lie much lower. Starts were put in contact, so a barrier may lie between the gas and a structure here.", "known_errors": "Against 14 measured energies of small molecules on hydroxylated silica, r²SCAN+rVV10 failed our check. It missed them by 0.51 eV on average (95% of their mean), mostly binding too strongly, and changes between like cases by 0.30 eV (326%). The other methods' errors in the energies were 83% in rev-vdW-DF2, 78% in RPBE-D3, 101% in HSE06-D3 and 93% in ωB97M-V. All but one of those cases set a powder against the best site of a small patch of glass, which has deep hollows and strained Si. They leave out additions across a Si–O bond, by a rule made after the first results. On quartz, the one crystal, r²SCAN+rVV10's error was 5%. In 76 adsorptions of molecules on silicon and, less often, its oxide and nitride, mostly weak ones, the mean differences from our values corrected to CCSD(T) were 8% (0.05 eV) for r²SCAN+rVV10, 10% for rev-vdW-DF2, 12% for ωB97M-V, 15% for RPBE-D3 and 17% for HSE06-D3. In 70 random cases, two searches that were at least as thorough as this one differed by over 0.05 eV in five (by up to 1.2 eV, or about 50%), and in a sixth only one of them found a minimum with the molecule whole. So a lower structure is missed in a few per cent or more. In 25 cases, 1.3 to 2 times the area moved the energy by 0.02 eV on average (1%), and 0.19 at most. In 27 cases on nine crystalline faces, a slab half as thick again moved it by 0.01 eV on average (1%) and 0.08 at most, but on rutile TiO₂(110) the thickness moved it by up to 0.3 eV (12%). ", "notes": ["This is one patch of 1.5 nm² of one glass, whose sites differ from each other and from other patches'. It has strained small rings, and hollows about 5 Å deep.", "The energies here count from a higher, metastable form."], "adsorption_energy_eV": {"r²SCAN+rVV10": -1.0, "rev-vdW-DF2": -1.01, "RPBE-D3": -0.98, "HSE06-D3": -1.01, "ωB97M-V": -0.89}, "agreement": "The 5 functionals agree on the sign. They span 0.12 eV, or 12% of r²SCAN+rVV10's value.", "log10_of_the_desorption_rate_per_s": {"about": "Only an estimate, which takes the binding energy for the barrier. Its prefactor of 1e15 per second is assumed, and could be off by two or three powers of ten. Each 0.1 eV of error in the energy is about another, and r²SCAN+rVV10 mostly binds too strongly, so the true rate is probably higher, and may lie outside the range. A reaction may come first.", "150 °C": {"r²SCAN+rVV10": 3, "range_over_the_functionals": [3, 4]}, "300 °C": {"r²SCAN+rVV10": 6, "range_over_the_functionals": [6, 7]}}, "in_r²SCAN+rVV10": {"geometry": {"about": "A bond here is a distance within 0.4 Å of the sum of two covalent radii, or 0.3 Å with H.", "binding": "No atom of it is within bonding distance of the surface. It donates 1 hydrogen bond and accepts 1 hydrogen bond.", "hydrogen_bonds_ang": [{"surface O–H···N": 1.47}, {"adsorbate N–H···O": 2.08}], "height_of_its_lowest_N_over_the_outermost_O_ang": -0.54, "its_most_changed_bonds_free_and_adsorbed_ang": {"C–N": [[1.462, 1.472]], "C–H": [[1.098, 1.092], [1.09, 1.089], [1.09, 1.09]], "N–H": [[1.012, 1.018], [1.012, 1.015]]}, "largest_move_in_the_slab_but_for_H_ang": {"O": 0.12}, "shortest_distance_to_its_periodic_images_ang": 9.85}, "parts_of_the_energy_eV": {"straining_the_slab": 0.38, "straining_the_adsorbate": 0.01, "joining_the_two_in_those_shapes": -1.39}, "rVV10's_term_within_the_whole_eV": -0.16, "bader_charges_e": {"net_on_the_adsorbate's_atoms": 0.12, "at_its_closest_bonds_before_and_after": {"surface H (which had bonds to 1 O)": [0.62, 0.62], "adsorbate N (which had bonds to 1 C and 2 H)": [-1.03, -1.09], "adsorbate H (which had bonds to 1 N)": [0.34, 0.42], "surface O (which had bonds to 1 H and 1 Si)": [-1.44, -1.44]}}, "dipole_of_the_free_adsorbate_debye": 1.31, "shift_of_the_vacuum_level_on_adsorption_eV": -0.06, "other_relaxed_structures": [{"binding": "No atom of it is within bonding distance of the surface. It accepts 1 hydrogen bond.", "energy_from_the_same_zero_eV": -0.88}], "structure": {"about": "In Å, from the slab's nearest atom, with z along the outward normal.", "cell_ang": [[12.048, 0.0, 0.0], [-0.184, 12.041, 0.0], [0.0, 0.0, 28.0]], "adsorbate": ["C 2.07 -0.80 0.96", "N 1.04 -1.03 -0.07", "H 2.85 -1.56 0.96", "H 2.53 0.18 0.79", "H 1.59 -0.78 1.94", "H 0.60 -1.94 0.06", "H 1.47 -1.04 -0.99"], "nearest_atoms_of_the_slab": ["H 0.00 0.00 0.00", "O -0.63 -3.62 0.04", "O 1.84 0.04 -3.04", "O -0.76 0.77 0.08", "H -0.73 -4.21 0.79", "O 2.10 -2.61 -3.48", "O -1.14 -2.70 -2.30", "Si 1.46 -1.21 -4.04", "Si -1.59 -3.84 -1.26", "Si 1.33 1.60 -2.97", "O -0.19 1.65 -2.39", "O -0.16 -1.24 -4.16", "Si -0.71 2.06 -0.87", "O 2.13 2.64 -1.99", "H -2.49 0.41 0.13"]}}, "orbital_levels_from_the_vacuum_eV": {"about": "A thin slab's edges differ from a thick crystal's, and may be those of either face. An empty level within 1.2 eV of the vacuum is left out.", "r²SCAN+rVV10": {"clean_slab_over_the_whole_zone": {"highest_filled": -8.15, "lowest_empty": -1.94}, "free_adsorbate": {"highest_filled": -5.67}, "with_the_adsorbate_on_the_mesh": {"highest_filled": -7.32, "lowest_empty": -1.86, "shares_of_those_on_the_adsorbate": [0.65, 0.04]}}, "HSE06": {"clean_slab_over_the_whole_zone": {"highest_filled": -9.09, "lowest_empty": -1.75}, "free_adsorbate": {"highest_filled": -6.5}, "with_the_adsorbate_on_the_mesh": {"highest_filled": -8.1, "lowest_empty": -1.66, "shares_of_those_on_the_adsorbate": [0.66, 0.05]}}}, "runs_below": "They are those on the slab with its adsorbate, and any that ran out of memory. The references' had like inputs, and are left out with their warnings. The first steps were stopped after six on purpose, which the DFT code can call a failure.", "run_times": ["search for poses with the learned potential PET-MAD-S 1.6.0 and D3 (108 atoms): 1,086 s on 16 vCPUs (AMD EPYC).", "r²SCAN+rVV10 first steps from several poses in the DFT code, 3 runs (108 atoms): 111 to 223 s each on 8 vCPUs (AMD EPYC).", "r²SCAN+rVV10 relaxation, 4 runs (108 atoms): 22 to 227 s each on 8 vCPUs (AMD EPYC, Intel Xeon).", "r²SCAN+rVV10 single point, 3 runs (108 atoms): 73 to 132 s each on 8 vCPUs (AMD EPYC, Intel Xeon).", "rev-vdW-DF2 and RPBE single points (108 atoms): 32 s on 8 vCPUs (AMD EPYC).", "HSE06 single point (108 atoms): 11 s on one H200.", "ωB97M-V single point (108 atoms): 16 s on one H200."]}